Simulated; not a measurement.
{"formula": "BiSbTe3", "space_group": "P2/m", "property": "point defect", "of": {"defect": "Ta on Bi's site"}, "method": {"name": "DD-RSH-CAM supercell at one k-point, with the atoms relaxed from where r²SCAN+rVV10 left them after a search in PBEsol, and corrected for its size, with r²SCAN+rVV10's changes of energy in a larger supercell of 100 atoms", "program": "VASP 6.6.1, with our DFT code for the band gap and the permittivities, and pydefect 0.10.1 for the correction", "known_error": "Only four levels of V to Ni in semiconductors were checked, which were 0.5 eV from measured ones on average and up to 1.2; those tests had no larger supercell, no relaxation in the hybrid and no 4d or 5d guest. This method failed a later check on impurities in Ge, which was that check's only host with a gap under 1 eV. It missed 3 of 7 measured levels, and we allowed at most a fifth. With each missed one put at a band edge, it was off by 30% of the gap on average, and a guess of mid-gap by 38%. That leaves out 23 more, which it hadn't settled or hadn't been run for."}, "notes": ["Those differ slightly, which adds to the error of any difference between the runs, and can by itself fail a check.", "Each charge's spin was chosen at a k-point that splits degenerate levels, and in PBEsol unless another came close there, so a higher one may be the true one. Only the nearest neighbours are listed, so longer bonds may be left out.", "Spin–orbit coupling is left out, though it is strong in the 5d shell of Ta, so any level or spin that involves that shell is less sure.", "The remaining notes are on the crystal's structure and ground state.", "The ground state's two gaps alone don't show whether spin–orbit coupling has inverted the bands.", "Without spin–orbit coupling, the gap in r²SCAN+rVV10 of a compound of Pb, Bi or Po can be far wider than the real one, as it is in PbTe and Bi₂Te₃.", "With spin–orbit coupling a gap in r²SCAN+rVV10 is usually too narrow, unless the bands are inverted, so it needn't be nearer the real one than the gap without."], "caution": "Some of these results are doubtful; see the notes after them.", "structure": {"cell": {"a": 7.521, "b": 4.338, "c": 10.715, "beta": 103.49}, "sites": [["Bi", "2m", 0.3964, 0, 0.1946], ["Sb", "2n", 0.1015, 0.5, 0.8087], ["Te", "1a", 0, 0, 0], ["Te", "1e", 0.5, 0.5, 0], ["Te", "2m", 0.207, 0, 0.6467], ["Te", "2n", 0.2762, 0.5, 0.3593]], "relaxed_in": "r²SCAN+rVV10", "starting_structure": "an ordered model of a disordered alloy, made by putting other elements into a structure from the Materials Project or the Crystallography Open Database and relaxing it with the learned potential PET-OMat"}, "values": {"host_band_gap_eV": 0.49, "stable_charges": [2, 1, 0], "further_charges_may_be_stable": true, "transition_levels": [{"charges": "+2/+1", "above_valence_band_eV": 0.29, "below_conduction_band_eV": 0.2}, {"charges": "+1/0", "above_valence_band_eV": 0.42, "below_conduction_band_eV": 0.07}], "capture_of_a_carrier": {"charge_before": 1, "captures": "hole", "zero_phonon_line_eV": 0.29, "relaxation_energy_eV": 0.11, "mean_phonon_energy_meV": null, "huang_rhys_factor": null, "classical_barrier_to_nonradiative_capture_eV": null, "emission_peak_if_radiative_eV": 0.19, "emission_width_at_300_K_eV": 0.17}}, "ground_state": {"method": "r²SCAN+rVV10", "program": "our DFT code", "energy_above_hull_meV_per_atom": 0, "magnetic_order": "none"}, "notes_on_the_results": {"notes": ["Charges from +2 to 0 were calculated, in a supercell of 50 atoms whose images lie 11.5 Å apart. There, at one mean-value k-point, away from Γ, VASP relaxed 17 defect structures with PBEsol, and then, with r²SCAN+rVV10, the best at each charge that the defect held. A relaxation stops, often at its first step in the second functional, once it is predicted to gain under 4 meV more in the first or 8 meV in the second, and that gain is counted. One that runs out of steps may have up to 50 meV left. The size correction (after Kumagai and Oba) uses a static permittivity of 23 to 154 by axis, from our DFT code's perturbation theory with r²SCAN. That functional gives this crystal a direct gap of only 0.49 eV, so the permittivity is a rough one, from a coarse k-mesh that avoids the points of high symmetry.", "VASP then relaxed the perfect cell and three of the defect's structures in DD-RSH-CAM, on the same lattice but without dispersion forces. The perfect cell's atoms moved by up to 0.06 Å, which gained 0.08 eV, and the defect's structures were given the same moves beforehand. The valence-band top is the perfect cell's highest level, moved by r²SCAN's step from its k-point to the true top. The gap of 0.49 eV is DD-RSH-CAM's by our DFT code on r²SCAN's structure, plus the 0.01 eV by which relaxing widened it at the cell's k-point. These values leave out spin–orbit coupling, which narrows the ground state's gap by 0.37 eV. DD-RSH-CAM's share of exact exchange falls from 100% at short range to 3% at long range, which is the inverse of the crystal's electronic permittivity, and is half way between at 0.4 Å.", "With r²SCAN+rVV10, VASP also relaxed the states that are stable or nearly so in a larger supercell, of 100 atoms whose images lie 15.1 Å apart, and corrected them likewise. That changed their energies by +0.27 eV at +2, +0.19 eV at +1 and +0.11 eV at 0. DD-RSH-CAM wasn't run in that cell, and its energies at those charges are given the same changes.", "As the Fermi level rises through the gap, the defect's charge goes from +2 to +1, then 0. (+2/+1) lies 0.29 eV above the valence-band top and 0.20 eV below the conduction-band bottom. (+1/0) lies 0.42 eV above the valence-band top and 0.07 eV below the conduction-band bottom. No negative state was found to be stable in the gap.", "Counting from the valence-band top, the study from r²SCAN+rVV10's energies, in HSE06's gap of 0.6 eV, has (+2/+1) at 0.37 eV; (+1/0) at 0.51 eV. That puts (+2/+1) 0.27 eV and (+1/0) 0.12 eV below HSE06's conduction-band bottom.", "At a charge of +2, it has 6 Te at 2.77 to 2.84 Å, where Bi had 6 Te at 3.06 to 3.22 Å. At a charge of +1, with one unpaired electron and 63% of the atoms' spin on one Ta, it has 6 Te at 2.77 to 2.86 Å, where Bi had 6 Te at 3.06 to 3.22 Å. At a charge of 0, with two unpaired electrons and 60% of the atoms' spin on one Ta, it has 6 Te at 2.80 to 2.90 Å, where Bi had 6 Te at 3.06 to 3.22 Å.", "The defect's own relaxation in DD-RSH-CAM gained 0.04 eV at +2, 0.01 eV at +1 and 0.03 eV at 0.", "At a charge of +1 the defect can capture a hole from the valence-band top, which frees 0.29 eV. The atoms then move, by 1.7 amu^½ Å in mass-weighted distance, and give 0.11 eV to phonons, so the emission peaks at 0.19 eV. Of that relaxation, 0.06 eV is the correction for the cell's size, mostly for the ions' polarisation beyond it. The motion and its forces are only those within the cell. They relax too little within the cell for the phonons' energy to be told from noise, but by a classical estimate the band is 0.17 eV wide at half its height at 300 K. As it came, that energy is 14 meV, for a Huang–Rhys factor of 7.8, which is only for information. The two states' parabolas cross 0.08 eV up, which is the classical barrier to capture without light. Any error in DD-RSH-CAM's gap passes into these energies. This isn't the light of a transition within Ta's own d or f shells, which wasn't calculated. With so little relaxation the barrier can't be told from noise either. This hybrid's light wasn't checked against measurement.", "Where Ta has a partly filled d or f shell, its levels are less sure, since its starting structures and spins come from semilocal functionals, and a hybrid too can misplace such a shell. No run was made at a negative charge, since the search stops where PBEsol shows no level of the defect's own for more electrons, so such a state isn't ruled out. That near the valence-band top, and at so high a charge, (+2/+1) may not lie in the gap at all, given the error of the correction for the cell's size.", "The charge +1 is stable by only 0.07 eV, which is within this method's error, so it may not be stable at all.", "The functionals r²SCAN+rVV10, HSE06 and DD-RSH-CAM agree that this defect can turn positive (a donor level), and that it is stable at a charge of +2, +1 and 0. A level counts here however deep it is, and needn't dope the crystal. Further charges may be stable in each. Of the levels that can be compared, (+1/0) differs most: r²SCAN+rVV10, HSE06 and DD-RSH-CAM put it 81%, 86% and 86% of the way up their gaps, and differ by 5% of the gap. These results aren't independent: each hybrid starts from r²SCAN+rVV10's structures and spins and tries no other charge, and r²SCAN+rVV10 takes HSE06's band edges."]}, "run_times": {"this_property": ["Our DFT code, r²SCAN DFPT permittivity and Born charges with their ground state (10 atoms, 120 k-points, further k-points of its own for the field's response): 3.1 min on 16 vCPUs (AMD EPYC).", "Our DFT code, RPA@r²SCAN dielectric matrix at one q-point with its ground state (10 atoms, 2 k-points, 1,418 empty bands, 150 eV screening cutoff): 35 s on 16 vCPUs (AMD EPYC).", "Our DFT code, DD-RSH-CAM single point (10 atoms, 50 k-points): 3.5 min on 16 vCPUs (AMD EPYC).", "Our DFT code, DD-RSH-CAM's screened stand-in single point with band energies (10 atoms, 50 k-points, bands at 8 k-points): 4.7 min on 16 vCPUs (AMD EPYC).", "Our DFT code, r²SCAN single point, 2 runs (10 atoms): 9 s (30 k-points) and 19 s (120 k-points) on 4 vCPUs (AMD EPYC).", "Our DFT code, r²SCAN single point with band energies (10 atoms, 72 k-points, bands at 124 k-points): 15 s on 16 vCPUs (AMD EPYC).", "Our DFT code, r²SCAN single point with band energies, 3 runs (10 atoms): from 14 s (70 k-points, bands at 4 k-points) to 20 s (72 k-points, bands at 33 k-points) on 4 vCPUs (AMD EPYC), summing to 49 s.", "Our DFT code, HSE06 single point with band energies (10 atoms, 50 k-points, bands at 7 k-points): 4.8 min on 16 vCPUs (AMD EPYC).", "Our DFT code, r²SCAN DFPT permittivity and Born charges with their ground state (10 atoms, 30 k-points): 2.0 min on 16 vCPUs (AMD EPYC).", "Our DFT code, r²SCAN DFPT Γ-point phonons with their ground state (10 atoms, 30 k-points): 6.3 min on 16 vCPUs (AMD EPYC).", "pydefect, finite-size charge corrections, 14 runs: 2 to 5 s each on 4 vCPUs (AMD EPYC), summing to 41 s.", "Its runs, timed or not, include those on the perfect crystal, and the semilocal search for the defect's structures."]}}